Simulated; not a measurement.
{"formula": "Li2CdSnBr6", "space_group": "R3", "property": "relaxed structure and formation energy", "method": {"name": "r²SCAN+rVV10", "program": "dft"}, "notes": ["A learned potential took the relaxation's first steps, and DFT finished it. No distortion of lower symmetry was looked for, except any that an order of spins or orbitals brings, so the crystal may be unstable against one.", "The values with spin–orbit coupling rest on a further run, with no atom moved. All the others leave it out.", "The hull is built from a list of measured and predicted phases of these elements, in the same method. Most of those were relaxed by a learned potential and then loosely by DFT, which in a few left the potential's cell as it was.", "A label such as Li1 counts that element's sites, in the structure's order.", "The formation energy is relative to bcc Li, hcp Cd, grey Sn and solid Br₂.", "Our list of phases has no other structure of this formula, so none was compared.", "The gap of a halide in r²SCAN+rVV10 is typically 25 to 35% too narrow, by our tests."], "structure": {"cell": {"a": 6.984, "c": 19.13}, "sites": [["Li", "3a", 0, 0, 0], ["Li", "3a", 0, 0, 0.5014], ["Cd", "3a", 0, 0, 0.192], ["Sn", "3a", 0, 0, 0.6947], ["Br", "9b", 0.0028, 0.35, 0.2583], ["Br", "9b", 0.01, 0.628, 0.7621]], "relaxed_in": "r²SCAN+rVV10", "before_relaxation": {"source": "a calculated one from the Alexandria database", "space_group": "R3", "cell": {"a": 7.106, "c": 19.481}, "sites": [["Li", "3a", 0, 0, 0], ["Li", "3a", 0, 0, 0.4989], ["Cd", "3a", 0, 0, 0.1912], ["Sn", "3a", 0, 0, 0.6923], ["Br", "9b", 0.0066, 0.3514, 0.2573], ["Br", "9b", 0.0135, 0.6331, 0.7612]]}}, "values": {"formation_energy_eV_per_atom": -1.219, "energy_above_hull_meV_per_atom": 40, "cohesive_energy_eV_per_atom": 2.91, "band_gap_eV": 2.84, "gap_is_direct": false, "least_direct_gap_eV": 2.97, "density_g_per_cm3": 4.47, "volume_Å3_per_atom": 26.94, "magnetic_order": "none", "formation_energy_with_spin_orbit_eV_per_atom": -1.213, "band_gap_with_spin_orbit_eV": 2.79, "least_direct_gap_with_spin_orbit_eV": 2.94, "dimensions_of_bonding": 3, "is_polar": true, "nearest_neighbours_Å": {"Li–Br": 2.64, "Cd–Br": 2.74, "Sn–Br": 2.93}, "neighbours": {"Li1": "6 Br (3 at 2.70 and 3 at 2.81 Å) [LiBr₆ octahedron, angles 82 to 94°]", "Li2": "6 Br (3 at 2.64 and 3 at 2.84 Å) [LiBr₆ octahedron, angles 86 to 95°]", "Cd": "6 Br (3 at 2.74 and 3 at 2.82 Å) [CdBr₆ octahedron, angles 82 to 100°]", "Sn": "6 Br (3 at 2.93 and 3 at 3.00 Å) [SnBr₆ octahedron, angles 82 to 102°]", "Br1": "2 Li at 2.70 and 2.84 Å, 1 Cd at 2.74 Å and 1 Sn at 3.00 Å", "Br2": "2 Li at 2.64 and 2.81 Å, 1 Cd at 2.82 Å and 1 Sn at 2.93 Å"}, "shortest_distances_of_other_pairs_Å": {"Li–Cd": 3.67, "Li–Sn": 3.7}, "lowest_mixture_of_other_formulas": [{"formula": "LiBr", "space_group": "Fm-3m", "share_of_atoms": 0.4, "formation_energy_eV_per_atom": -1.736, "structure_is_from": "the Materials Project"}, {"formula": "CdBr2", "space_group": "P6_3mc", "share_of_atoms": 0.3, "formation_energy_eV_per_atom": -1.048, "structure_is_from": "the Materials Project"}, {"formula": "SnBr2", "space_group": "Pnma", "share_of_atoms": 0.3, "formation_energy_eV_per_atom": -0.832, "structure_is_from": "the Materials Project"}], "energy_above_that_mixture_meV_per_atom": 40}, "notes_on_the_results": {"notes": ["Through its 6 Br, Li1 shares a face with 1 Cd, edges with 3 Sn, and corners with 6 Li (Li–Br–Li 135 to 142°) and 3 Cd. Through its 6 Br, Li2 shares a face with 1 Sn, edges with 3 Cd, and corners with 6 Li (Li–Br–Li 135 to 142°) and 3 Sn. Through its 6 Br, Cd shares a face with 1 Li, edges with 3 Li, and corners with 3 Li and 6 Sn. Through its 6 Br, Sn shares a face with 1 Li, edges with 3 Li, and corners with 3 Li and 6 Cd.", "No moments survive from a start with parallel spins.", "The band gap is indirect, from a point near k = (0.28, −0.27, 1.26) to the zone-boundary point k = (0.5, 0, 0.5). The least direct gap lies at the zone-boundary point k = (0, 0, 1.5). Here k is in the reciprocal axes of the conventional cell."], "on_the_method": {"known_error": "On compounds with a large volume per atom in our tests, it missed measured formation enthalpies by 0.06 eV per atom and volumes by 1.7% on average. Its competing phases and elements may have used any of our builds. Put on one zero, their energies agreed within 0.13 meV per atom in nine of ten, but about one magnetic run in fifty ended in another state."}}, "run_times": {"relaxation_and_ground_state": ["The learned potential PET-MAD, first guess at the structure, which DFT may not use (10 atoms): 11 s on 4 vCPUs (Intel Xeon).", "r²SCAN+rVV10 single point, 3 runs (10 atoms): from 13 s (25 k-points) to 22 s (162 k-points) on 4 vCPUs (Intel Xeon), summing to 56 s.", "r²SCAN+rVV10 relaxation (10 atoms, 50 k-points, 6 steps): 5 s on 16 vCPUs (AMD EPYC).", "r²SCAN+rVV10 single point with band energies, 3 runs (10 atoms, 50 k-points): from 21 s (bands at 25 k-points) to 25 s (bands at 41 k-points) on 4 vCPUs (Intel Xeon), summing to 67 s.", "r²SCAN+rVV10+SOC single point with band energies (10 atoms, 25 k-points, bands at 9 k-points): 5 s on 16 vCPUs (Intel Xeon).", "Together these used 12 vCPU-minutes."]}}